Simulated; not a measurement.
{"formula": "C12H7Br2N", "space_group": "P2_1", "property": "relaxed structure and formation energy", "method": {"name": "r²SCAN+rVV10", "program": "dft", "known_error": "On molecular and organic crystals with hydrogen in our tests, none with a Hubbard U, it put 14 formation energies 0.1 eV per atom below their measured enthalpies, and made volumes 5% too small, on average. Its competing phases and elements may have used any of our builds. Put on one zero, their energies agreed within 0.13 meV per atom in nine of ten, but about one magnetic run in fifty ended in another state."}, "notes": ["The hull is built from a list of measured and predicted phases of these elements, in the same method. Most of those were relaxed by a learned potential and then loosely by DFT, which in a few left the potential's cell as it was.", "The formation energy leaves out zero-point energy, which matters with so much hydrogen, and in our tests those of compounds rich in N–H bonds lay 0.06 to 0.19 eV per atom below their measured enthalpies.", "The cohesive energy is relative to free atoms, and not to free molecules.", "An organic compound can lie far above the hull and still keep, since its bonds change only over high barriers.", "The groups are judged by their atoms' distances, and leave out bonds to metals.", "A label such as C1 counts that element's sites, in the structure's order.", "The formation energy is relative to graphite, H₂ molecules, N₂ molecules and solid Br₂.", "Our list of phases has no other structure of this formula, so none was compared.", "In a crystal of molecules, the gap in r²SCAN+rVV10 was typically 35 to 45% narrower than by G₀W₀ in our tests."], "structure": {"cell": {"a": 3.864, "b": 10.93, "c": 11.803, "beta": 89.71}, "sites": [["C", "2a", 0.0478, 0, 0.4309], ["C", "2a", 0.0796, 0.9218, 0.8417], ["C", "2a", 0.1105, 0.9515, 0.5378], ["C", "2a", 0.126, 0.9156, 0.7249], ["C", "2a", 0.1511, 0.9329, 0.3369], ["C", "2a", 0.1936, 0.8238, 0.9063], ["C", "2a", 0.2788, 0.8372, 0.552], ["C", "2a", 0.2876, 0.8142, 0.672], ["C", "2a", 0.3222, 0.8213, 0.3511], ["C", "2a", 0.3537, 0.7239, 0.8537], ["C", "2a", 0.3908, 0.772, 0.4567], ["C", "2a", 0.4059, 0.7171, 0.7381], ["H", "2a", 0.0487, 0.499, 0.1187], ["H", "2a", 0.0812, 0.5871, 0.5796], ["H", "2a", 0.1025, 0.5761, 0.3415], ["H", "2a", 0.0996, 0.9668, 0.2524], ["H", "2a", 0.1553, 0.8241, 0.9973], ["H", "2a", 0.4691, 0.1865, 0.5349], ["H", "2a", 0.467, 0.1387, 0.2996], ["N", "2a", 0.0263, 0.9975, 0.6427], ["Br", "2a", 0.467, 0.7353, 0.2185], ["Br", "2a", 0.4931, 0.0909, 0.055]], "relaxed_in": "r²SCAN+rVV10", "before_relaxation": {"source": "a measured one from the Crystallography Open Database", "space_group": "P2_1", "cell": {"a": 3.995, "b": 11.061, "c": 11.902, "beta": 90.85}, "sites": [["C", "2a", 0.053, 0, 0.4304], ["C", "2a", 0.084, 0.9236, 0.8418], ["C", "2a", 0.109, 0.9535, 0.5419], ["C", "2a", 0.129, 0.9178, 0.7268], ["C", "2a", 0.16, 0.9398, 0.3424], ["C", "2a", 0.2, 0.8279, 0.9069], ["C", "2a", 0.277, 0.8419, 0.5533], ["C", "2a", 0.289, 0.8182, 0.6718], ["C", "2a", 0.325, 0.8268, 0.3531], ["C", "2a", 0.348, 0.7307, 0.8529], ["C", "2a", 0.389, 0.7789, 0.4594], ["C", "2a", 0.399, 0.7239, 0.7356], ["H", "2a", 0.0209, 0.4896, 0.1256], ["H", "2a", 0.0599, 0.5729, 0.5797], ["H", "2a", 0.0718, 0.5675, 0.3472], ["H", "2a", 0.1261, 0.9724, 0.2711], ["H", "2a", 0.1793, 0.8288, 0.9846], ["H", "2a", 0.4961, 0.2063, 0.5322], ["H", "2a", 0.4969, 0.1575, 0.2966], ["N", "2a", 0.027, 0.9995, 0.6421], ["Br", "2a", 0.4657, 0.7417, 0.2225], ["Br", "2a", 0.4993, 0.1001, 0.0577]]}}, "values": {"formation_energy_eV_per_atom": 0.021, "energy_above_hull_meV_per_atom": 238, "cohesive_energy_eV_per_atom": 5.28, "band_gap_eV": 2.91, "gap_is_direct": false, "least_direct_gap_eV": 2.98, "density_g_per_cm3": 2.16, "volume_Å3_per_atom": 11.33, "magnetic_order": "none", "covalent_groups_of_non_metals_per_formula_unit": {"C12H7Br2N": 1}, "dimensions_of_bonding": 0, "is_polar": true, "nearest_neighbours_Å": {"H–N": 1.01, "C–H": 1.08, "C–N": 1.37, "C–C": 1.38, "C–Br": 1.91}, "neighbours": {"C1, C2, C5, C6, C11 and C12": "1 H at 1.08 to 1.09 Å and 2 C at 1.38 to 1.40 Å (C–C–C 118 to 120°)", "C3 and C4": "1 N at 1.37 to 1.38 Å and 2 C at 1.39 to 1.42 Å", "C7 and C8": "3 C at 1.40 to 1.44 Å", "C9 and C10": "2 C at 1.38 to 1.40 Å (123° apart) and 1 Br at 1.91 Å", "H1, H2, H4, H5, H6 and H7": "1 C at 1.08 to 1.09 Å", "H3": "1 N at 1.01 Å, facing 1 Br at 2.66 Å (N–H···Br 156°)", "N": "1 H at 1.01 Å and 2 C at 1.37 and 1.38 Å (C–N–C 109°)", "Br1 and Br2": "1 C at 1.91 Å"}, "lowest_mixture_of_other_formulas": [{"formula": "C", "share_of_atoms": 0.523}, {"formula": "NH4Br", "space_group": "P-43m", "share_of_atoms": 0.273, "formation_energy_eV_per_atom": -0.6, "structure_is_from": "the Materials Project"}, {"formula": "CH4", "space_group": "I-43m", "share_of_atoms": 0.114, "formation_energy_eV_per_atom": -0.258, "structure_is_from": "the Materials Project"}, {"formula": "HBr", "space_group": "Cmc2_1", "share_of_atoms": 0.091, "formation_energy_eV_per_atom": -0.264, "structure_is_from": "the Materials Project"}], "energy_above_that_mixture_meV_per_atom": 238}, "measured": ["Measured at an unlisted temperature: a = 3.995 Å, b = 11.061 Å, c = 11.902 Å and β = 90.85° (Belloni et al., Crystal Growth & Design, 2005; COD 4504866). The relaxed volume is 5.2% smaller. In the measured cell, the relaxed fractional coordinates put every atom but H within 0.08 Å of its measured place, and every H within 0.25 Å. A measured place of H is often rough, above all where it was found with X-rays, which hardly see H and put it too near the atom that it is bonded to. One C atom's nearest N in the measured crystal lies at 1.34 Å, and in the relaxed one those two lie 1.37 Å apart. Either the calculation or the measurement may be at fault, since published coordinates are often much less sure than the cell.", "Measured: volume 11.95 Å³/atom (296 K, diffraction)."], "notes_on_the_results": {"notes": ["DFT reaches this structure both by itself and after a learned potential has taken the relaxation's first steps. No distortion of lower symmetry was looked for, except any that an order of spins or orbitals brings, so the crystal may be unstable against one.", "Its volume ends 5% smaller than in the measured structure from which it began. The calculation leaves out thermal and zero-point expansion.", "The strongest bonds, judged by their lengths, form separate C₁₂H₇NBr₂ groups, and the shortest contact between those is H–H at 2.33 Å. Between atoms other than H it is C–C at 3.43 Å.", "No moments survive from a start with parallel spins.", "The band gap is indirect, from a point near k = (0.24, 0, 0.47) to the zone-boundary point k = (0.5, 0, 0). The least direct gap lies at the zone-boundary point k = (0.5, 0, 0). Here k is in the reciprocal axes of the conventional cell."]}, "run_times": {"relaxation_and_ground_state": ["The learned potential PET-MAD, first guess at the structure, which DFT may not use (44 atoms): 17 s on 4 vCPUs (Intel Xeon).", "r²SCAN+rVV10 single point, 2 runs (44 atoms, 20 k-points, spin-polarised): 11 to 16 s each on 16 vCPUs (AMD EPYC).", "r²SCAN+rVV10 relaxation, 5 runs (44 atoms): from 11 s (20 k-points, 2 steps) to 27 s (20 k-points, 11 steps) on 16 vCPUs (AMD EPYC), summing to 90 s.", "r²SCAN+rVV10 single point with band energies, 3 runs (44 atoms, 20 k-points): from 13 s (bands at 17 k-points) to 32 s (bands at 76 k-points) on 16 vCPUs (AMD EPYC), summing to 61 s.", "Together these used 49 vCPU-minutes."]}}